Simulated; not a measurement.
{"formula": "YCu4Al8", "space_group": "I4/mmm", "property": "surface energy and work function", "of": {"face": "(1 1 0)", "terminations": ["YCu2, with 2 Al at 1.36 Å beneath it as cut", "2 Al, with 2 Al at 0.80 Å and 2 Cu at 1.74 Å beneath it as cut"]}, "method": {"name": "r²SCAN on a slab", "program": "dft", "known_error": "In our r²SCAN tests, work functions were 0.2 eV too low on average and up to 0.7 (37 faces of 16 crystals), and five elements' mean surface energies within 21% of measurement; compounds' are untested."}, "notes": ["The surface stress is rough: in our test on one face of a metal, it went from 0.8 to 1.9 N/m with the mesh and the thickness.", "The cut breaks 25.4 Cu–Al (2.54 to 2.67 Å), 19.1 Y–Al (3.05 to 3.19 Å), 6.4 Al–Al (2.71 Å) and 6.4 Y–Cu (3.34 Å) bonds per nm², for the two new faces together.", "The slab's two sides differ, so its energy and stress are their means, and any pair of numbers is in the order of the terminations.", "The slab is bare and stoichiometric. A learned potential (PET-OMat) chose its cut and starting positions, from which r²SCAN relaxed it, with its middle held. A reconstruction may have been missed, and no other thickness was tried."], "values": {"mean_surface_energy_J_per_m2": 1.47, "work_function_eV": [3.38, 4.43], "mean_tensile_surface_stress_averaged_over_directions_N_per_m": 1.7, "outer_atoms_move_out_from_slab_middle_A": [{"Y": -0.09, "Cu": -0.18}, {"Al": 0.03}]}, "structure": {"cell": {"a": 8.743, "c": 5.094}, "sites": [["Y", "2a", 0, 0, 0], ["Cu", "8f", 0.25, 0.25, 0.25], ["Al", "8i", 0.3484, 0, 0], ["Al", "8j", 0.2806, 0.5, 0]], "relaxed_in": "r²SCAN", "starting_structure": "a calculated one from the Materials Project", "slab": {"atoms": 26, "thickness_A": 12.4, "surface_cell": {"a": 5.09, "b": 6.69, "gamma": 67.6}}}, "ground_state": {"method": "r²SCAN", "program": "dft", "energy_above_hull_meV_per_atom": 0, "magnetic_order": "none"}, "notes_on_the_results": {"notes": ["Another cut of this face gives 1.48 J/m²."]}, "run_times": {"this_property": ["The learned potential PET-OMat, first guess at the structure, which DFT may not use (13 atoms): 10 s on 4 vCPUs (AMD EPYC).", "The learned potential PET-OMat, screening and relaxations of candidate slabs, 3 runs (at most 112 atoms): from 43 s (1 face) to 2.9 min (12 faces) on 16 vCPUs (Intel Xeon), summing to 4.6 min.", "r²SCAN relaxation in a fixed cell, 6 runs (cell with vacuum): from 31 s (26 atoms, 64 k-points, 4 steps) to 3.4 min (78 atoms, 20 k-points, 6 steps) on 16 vCPUs (AMD EPYC), summing to 9.6 min.", "r²SCAN single point, 12 runs: from 14 s (13 atoms, 11×11×11 k-mesh) to 4.4 min (78 atoms, 45 k-points, cell with vacuum) on 16 vCPUs (AMD EPYC), summing to 17 min.", "Together these used 8.3 vCPU-hours.", "These runs were for 6 cuts of its faces together."]}}